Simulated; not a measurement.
{"material": "amorphous Si₁₁As₈Te₈₁", "family": "selector and phase-change alloys", "design": {"base": "Te", "second": "As", "second_percent": 8, "third": "Si", "third_percent": 11, "fourth": null, "fourth_percent": 0}, "nominal_atomic_percent": {"As": 8.0, "Si": 11.0, "Te": 81.0}, "method": "One cell of this glass, which learned potentials quenched from the melt and DFT then relaxed. One cell's values scatter about the glass's. The melts were cooled under a load, which was chosen to bring six trial glasses near their measured densities. So fast a quench leaves more disorder than a real glass has, and the composition may really crystallise or unmix. VASP then calculated the cells in r²SCAN+rVV10 at one k-point, without spin. A cell counts as relaxed if no force is over 0.15 eV/Å. A learned potential proposes how the ions follow a strain or a field, and directions in which it slides are pinned. That can leave one cell's modulus a fifth too high. The moduli are Voigt's averages, an upper bound. Neighbours are counted within 0.4 Å of the sum of their covalent radii but not across four-membered rings, and their means are over the atoms. The mean bond length averages each kind of bond's median. The formation energy is from the elements' crystals and molecules, whose runs had their own cutoff and k-meshes, with no correction. The electrons' responses are plain r²SCAN's. The spectrum is of independent electrons on a finer mesh, with the empty bands raised by HSE06's shift. Tauc's line is fitted where α is 100,000 to 400,000 per cm. The index is at 1550 nm, from that spectrum alone. The index leaves out the defects' absorption, below the Tauc gap or under 0.25 eV in r²SCAN. A nearly gapless cell's index can be a fifth from the others'.", "check_against_measurements": {"summary": "Against measurements on chalcogenide films and glasses, this method's mean error, and its root-mean-square error in a change, were: density 3% low and 4% (32 cases, and 1 with no value); Young's modulus 14% low and 20% (32 cases); index 7% high and 11% (18 cases); dielectric constant κ 4% high and 24% (8 cases, and 2 with no value); Tauc gap 22% low and 29% (27 cases). Over amorphous materials of all sorts, they were 1% high and 2% for 50 bond lengths, and 1% high and 13% for 53 coordination numbers. Between like materials the Tauc gap did no better than predicting no change. There were too few cases to judge dielectric constant κ. No formation energy or thermal conductivity was compared.", "properties": {"density": {"bar": "met", "least_change_taken_as_resolved": "10%"}, "Young's modulus": {"bar": "missed, with an error in a change of 20%, against a bar of 13% and 44% for predicting no change", "least_change_taken_as_resolved": "22%"}, "refractive index": {"bar": "missed, with an error in a change of 11%, against a bar of 3.5% and 22% for predicting no change", "least_change_taken_as_resolved": "13%"}, "mean bond length": {"bar": "missed, with an error in a change of 2.7% among films, against a bar of 2% and 22% for predicting no change", "least_change_taken_as_resolved": "4%"}, "mean coordination number": {"bar": "missed, with an error in a change of 13% (15% among films), against a bar of 10% and 69% for predicting no change", "least_change_taken_as_resolved": "17%"}}, "failed": {"Tauc gap, between like materials": "an error in a change of 29%, against a bar of 9% and 24% for predicting no change"}}, "atoms_in_the_cell": {"As": 8, "Si": 11, "Te": 81}, "density_g_per_cm3": 5.386, "youngs_modulus_gpa": 19.408, "mean_coordination": 2.54, "mean_bond_length_angstrom": 2.718, "formation_energy_ev_per_atom": 0.09, "bulk_modulus_gpa": 15.96, "shear_modulus_gpa": 7.48, "failures": [], "structure_from_the_learned_potential": {"cubic_cell_side_angstrom": 15.079, "positions_angstrom": {"As": [[9.699, 13.683, 11.204], [0.97, 6.192, 5.282], [13.125, 13.789, 10.218], [6.68, 13.877, 7.499], [14.137, 12.698, 6.889], [14.755, 14.537, 8.537], [0.177, 11.714, 3.097], [1.733, 9.16, 8.508]], "Si": [[6.943, 8.537, 10.109], [12.349, 8.389, 12.47], [13.378, 4.731, 11.361], [3.439, 8.09, 9.841], [11.238, 11.34, 14.409], [13.831, 8.471, 14.249], [9.264, 6.527, 11.251], [6.635, 0.922, 10.29], [7.076, 6.28, 3.096], [12.705, 14.366, 5.841], [11.35, 1.03, 2.876]], "Te": [[6.48, 10.258, 2.371], [3.278, 5.026, 7.607], [2.934, 0.754, 7.854], [1.392, 14.171, 0.809], [13.362, 1.289, 7.18], [1.122, 1.742, 11.281], [5.58, 13.463, 1.078], [5.157, 1.084, 0.089], [1.424, 13.17, 4.935], [1.837, 8.663, 1.254], [2.645, 5.856, 10.762], [14.131, 6.17, 0.116], [14.265, 3.496, 3.423], [14.82, 1.261, 0.332], [10.266, 1.886, 4.944], [15.062, 12.84, 13.251], [7.358, 4.656, 5.031], [3.305, 5.149, 3.167], [8.024, 1.414, 8.29], [13.479, 14.848, 3.463], [10.182, 14.269, 5.812], [14.617, 9.696, 4.747], [3.413, 3.516, 14.111], [0.15, 10.079, 10.451], [2.604, 11.037, 2.385], [7.708, 11.843, 4.708], [5.872, 11.33, 6.695], [8.116, 4.864, 14.778], [7.865, 9.202, 13.833], [9.42, 8.394, 9.537], [12.302, 9.575, 0.866], [9.743, 4.264, 10.214], [6.806, 6.701, 11.872], [4.341, 12.489, 13.761], [6.408, 2.186, 2.605], [3.806, 15.012, 12.745], [15.037, 4.397, 13.175], [12.127, 13.665, 14.91], [5.608, 5.214, 1.301], [5.093, 14.072, 9.627], [10.515, 6.987, 13.421], [11.658, 10.757, 11.965], [9.074, 2.303, 0.342], [11.536, 10.795, 4.104], [0.968, 9.595, 13.802], [5.384, 7.849, 8.211], [13.092, 7.125, 10.425], [8.618, 6.263, 6.958], [9.893, 14.442, 1.569], [14.059, 6.263, 3.567], [5.801, 8.21, 4.11], [8.776, 11.69, 14.819], [2.319, 0.139, 3.244], [9.658, 8.68, 4.105], [12.997, 4.863, 7.286], [11.404, 3.473, 12.251], [5.676, 3.581, 8.086], [12.606, 10.98, 8.289], [3.46, 6.241, 13.49], [14.664, 7.019, 7.351], [4.015, 9.412, 11.863], [11.65, 3.107, 1.464], [5.356, 9.323, 14.962], [1.711, 2.897, 6.56], [4.798, 15.015, 5.762], [1.581, 12.477, 10.634], [2.115, 8.503, 4.816], [11.071, 0.173, 9.572], [2.832, 11.495, 8.112], [11.032, 6.771, 5.757], [14.038, 0.254, 12.238], [7.916, 0.173, 12.317], [1.436, 3.319, 1.432], [7.051, 14.602, 3.675], [5.214, 2.947, 10.805], [10.36, 11.24, 6.67], [8.543, 12.264, 9.286], [4.269, 2.748, 4.433], [14.549, 3.531, 9.481], [6.286, 10.903, 10.741], [9.197, 6.777, 1.826]]}}, "structure_relaxed_by_dft": {"cubic_cell_side_angstrom": 15.134, "positions_angstrom": {"As": [[9.853, 13.809, 11.183], [0.879, 6.218, 5.482], [13.222, 13.856, 10.159], [6.982, 13.986, 7.649], [14.389, 12.729, 6.816], [14.925, 14.578, 8.489], [0.392, 11.64, 3.029], [1.688, 9.229, 8.615]], "Si": [[7.004, 8.612, 10.026], [12.36, 8.476, 12.571], [13.362, 4.758, 11.509], [3.478, 8.138, 9.872], [11.327, 11.524, 14.423], [13.904, 8.503, 14.317], [9.28, 6.575, 11.28], [6.663, 0.939, 10.422], [7.07, 6.211, 3.172], [12.882, 14.325, 5.749], [11.281, 0.952, 2.933]], "Te": [[6.419, 10.234, 2.215], [3.402, 5.04, 7.499], [3.015, 0.788, 7.893], [1.468, 14.46, 0.772], [13.708, 1.231, 6.942], [1.032, 1.843, 11.368], [5.378, 13.482, 1.165], [5.24, 1.02, 15.056], [1.865, 13.151, 4.682], [2.244, 8.423, 1.004], [2.643, 5.909, 10.803], [13.801, 6.185, 0.151], [14.273, 3.612, 3.483], [14.745, 1.324, 0.301], [10.533, 1.91, 5.102], [0.146, 13.045, 13.31], [7.504, 4.491, 5.002], [3.264, 5.189, 3.262], [8.164, 1.379, 8.482], [13.374, 14.647, 3.25], [10.34, 14.331, 5.952], [14.8, 9.696, 4.715], [3.385, 3.34, 14.181], [0.151, 10.264, 10.548], [2.769, 10.835, 2.303], [7.656, 11.903, 4.578], [5.676, 11.711, 6.448], [8.06, 4.907, 14.842], [8.049, 9.371, 13.572], [9.49, 8.396, 9.505], [12.601, 9.913, 0.841], [9.72, 4.225, 10.432], [6.801, 6.811, 11.813], [4.106, 12.472, 13.998], [6.306, 2.173, 2.534], [3.855, 14.918, 12.691], [15.024, 4.544, 13.363], [11.786, 13.975, 14.716], [5.508, 5.083, 1.442], [5.181, 14.126, 9.634], [10.462, 7.088, 13.522], [11.686, 10.84, 11.988], [8.945, 2.326, 0.421], [11.493, 10.805, 4.03], [1.095, 9.305, 13.721], [5.395, 8.04, 8.162], [12.96, 7.129, 10.515], [8.592, 6.187, 6.964], [9.598, 14.509, 1.751], [14.137, 6.374, 3.637], [5.855, 8.206, 4.116], [8.865, 11.567, 15.075], [1.785, 0.494, 3.372], [9.596, 8.724, 4.15], [12.92, 4.947, 7.411], [11.378, 3.581, 12.521], [5.672, 3.649, 8.168], [12.741, 11.12, 8.191], [3.48, 6.031, 13.524], [14.666, 7.07, 7.555], [4.08, 9.53, 11.865], [11.54, 3.036, 1.476], [5.668, 8.876, 14.941], [1.683, 2.889, 6.61], [4.928, 0.0, 5.87], [1.707, 12.613, 10.823], [2.158, 8.456, 5.003], [11.2, 0.343, 9.682], [2.759, 11.548, 8.14], [11.035, 6.776, 5.841], [14.043, 0.216, 12.245], [7.979, 0.052, 12.396], [1.305, 3.3, 1.549], [7.339, 14.79, 3.796], [5.239, 2.969, 10.921], [10.448, 11.274, 6.604], [8.669, 12.333, 9.291], [4.12, 2.608, 4.415], [14.446, 3.451, 9.623], [6.357, 10.939, 10.876], [9.127, 6.821, 1.819]]}}, "run_times": ["melt and quench on a learned NEP in LAMMPS, and an anneal on PET-MAD-S 1.6, 6 runs (100 atoms): 785 to 2,412 s each on 4 vCPUs (AMD EPYC).", "r²SCAN+rVV10 relaxation in VASP, 6 runs (100 atoms): 1,087 to 3,372 s each on 16 vCPUs (AMD EPYC).", "a step, with no result, 4 runs: 130 to 13,209 s each on 16 vCPUs (AMD EPYC).", "r²SCAN+rVV10 elastic constants in VASP, 6 runs (100 atoms): 1,066 to 2,605 s each on 16 vCPUs (AMD EPYC, Intel Xeon).", "HSE06 levels in VASP, 4 runs (100 atoms): 177 to 293 s each on 16 vCPUs (AMD EPYC, Intel Xeon).", "r²SCAN optical spectrum in VASP, 4 runs (100 atoms): 564 to 883 s each on 16 vCPUs (AMD EPYC, Intel Xeon)."]}